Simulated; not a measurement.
{"molecule": "c-C4F6", "what": "The cross section and rate for the ionisation of hexafluorocyclobutene by electrons, with its polarisability, in the gas", "formula": "C4F6", "smiles": "FC1=C(F)C(F)(F)C1(F)F", "about": "Each species is calculated as one molecule in vacuum, in its lowest form found. Molecules are chosen to fill series, and some have never been made.", "series": ["The ions of unsaturated perfluorocarbons, in the gas"], "method": {"structure": "The lowest form found of the neutral, a singlet, from starts that the learned potential OrbMol-v2 proposed. It was relaxed in ωB97X-D3(BJ), in PySCF.", "cross_section": "The binary-encounter-Bethe (BEB) model of Kim and Rudd (Phys. Rev. A 50, 3954), a formula with no fitted constant, on the binding and kinetic energies of Hartree–Fock orbitals from PySCF 2.15.1. Those are in def2-TZVP. The level with the largest share (99%) of the orbital that ωB97X-D3(BJ)'s ion lacks is moved to ωB97M-V's vertical ionisation energy, as is any that lies above that, and the others keep Hartree–Fock's energies, which are often too deep. The rates depend strongly on those levels, so they're rougher than the peak. It's the total over all the ions that a collision gives, but leaves out excitation followed by autoionisation. Orbitals of like energies are listed together.", "on_G₀W₀'s_levels": "The same sum, on ωB97X-D3(BJ)'s orbitals in that basis, with their binding energies from PySCF's G₀W₀ (density-fitted, by analytic continuation), and with no level moved. Each estimates a band of the photoelectron spectrum, without spin–orbit coupling, though beyond about 20 eV a real band often breaks up into satellites. Levels that DFT puts deeper than 40 eV only keep DFT's energies, and are marked so. A level's make-up is Löwdin's, in the free atoms' orbitals.", "dipole_and_polarisability": "ωB97M-V without its VV10 term, in PySCF, with all electrons in x2c-TZVPPall and diffuse functions. The polarisability is the electronic part alone, from the dipole in small static fields."}, "checks_against_measurements": ["On 13 measured peak cross sections of main-group molecules (etchants, CO2 and halides of Si, Ga, Ge and Sn), BEB on Hartree–Fock's levels is off by a mean of 1.54 Å² (20.6%), and it misses the limits that were set beforehand (20% in values, 50% in their differences, and 85% of those with the right sign). Its mean signed error is -9.8%, and its largest is 3.71 Å². Its differences between related molecules are 38% off, and 10 of the 11 that are clearly not zero have the right sign. On those 13, BEB on G₀W₀'s levels is off by 22.7%, and misses the limits too. On 7 more (alcohols, oxides of nitrogen and C2H2), which are too few to judge, the two are off by 12.5% and 20.6%, or 16.1% and 19.5% with a rough value for SiMe4.", "The rates, and the cross sections away from the peak, aren't checked.", "On 240 measured photoelectron bands up to 20 eV, of 50 small closed-shell molecules with no metal (matched in order), G₀W₀ is off by a mean of 0.24 eV (1.6%) and at most 1.0 eV, which passes the limit of 3% that was set beforehand. On 58 measured first bands of closed shells, many with heavy atoms, G₀W₀ is off by a mean of 0.15 eV (1.3%) and at most 0.5 eV, which passes the limit of 3% that was set beforehand. Radicals' aren't checked.", "On 16 measured polarisabilities (of hydrides, halides, three metallocenes and OsO4), ωB97M-V is off by a mean of 0.31 Å³ (3.6%), which passes the limit of 6% that was set beforehand, as do its trends. Its mean signed error is -2.2%, and its largest is 0.93 Å³. Its differences between related molecules are 11% off, and 23 of the 23 that are clearly not zero have the right sign."], "vertical_ionisation_energy_eV": {"ωB97M-V": 11.49, "PBE0-D3(BJ)": 11.45, "r²SCAN-D4": 11.2, "B2GP-PLYP-D3(BJ)": 11.65, "CCSD(T)": 11.8}, "Hartree–Fock_orbitals_[binding_eV,kinetic_eV,electrons]": [[12.3, 49.6, 2, "moved to the ionisation energy"], [14.2, 70.0, 2], [16.6, 78.2, 2], [17.3, 78.6, 2], [18.2, 92.7, 4], [18.8, 90.1, 2], [19.6, 85.6, 4], [20.2, 84.4, 6], [20.9, 77.3, 2], [21.5, 76.3, 4], [21.9, 72.9, 2], [22.6, 71.0, 2], [23.0, 57.5, 2], [23.8, 76.6, 4], [26.8, 68.1, 4], [34.0, 49.2, 2], [44.7, 105.5, 4], [46.4, 97.7, 8], [311.2, 436.2, 8], [717.3, 1013.4, 12]], "BEB_cross_section_Å²": {"12 eV": 0.0358, "15 eV": 0.285, "20 eV": 0.997, "30 eV": 3.94, "50 eV": 7.86, "70 eV": 9.68, "100 eV": 10.6, "200 eV": 9.98, "500 eV": 6.7, "1000 eV": 4.29}, "its_peak": {"eV": 120, "Å²": 10.7}, "BEB_rate_coefficient_for_Maxwellian_electrons_m³_per_s": {"kT = 2 eV": {"value": 4.2e-17, "with_the_methods'_highest_and_lowest_ionisation_energies": [3.6e-17, 4.9e-17]}, "kT = 3 eV": {"value": 4.9e-16, "with_the_methods'_highest_and_lowest_ionisation_energies": [4.5e-16, 5.3e-16]}, "kT = 5 eV": {"value": 4.8e-15, "with_the_methods'_highest_and_lowest_ionisation_energies": [4.6e-15, 5e-15]}, "kT = 10 eV": {"value": 3.9e-14, "with_the_methods'_highest_and_lowest_ionisation_energies": [3.8e-14, 4e-14]}}, "on_G₀W₀'s_levels": {"G₀W₀_levels_[binding_eV,kinetic_eV,electrons,make-up]": [[11.7, 59.6, 2, "59% C 2p, 36% F 2p"], [12.7, 76.7, 2, "57% F 2p, 34% C 2p"], [14.7, 83.8, 2, "69% F 2p"], [15.4, 83.4, 2, "74% F 2p"], [15.6, 96.2, 2, "100% F 2p"], [16.1, 91.4, 4, "98% F 2p"], [16.8, 86.5, 2, "99% F 2p"], [17.4, 84.9, 6, "95% F 2p"], [17.8, 82.6, 2, "91% F 2p"], [18.4, 72.9, 2, "76% F 2p, 23% C 2p"], [19.4, 82.0, 2, "79% F 2p"], [19.5, 70.4, 4, "65% F 2p, 31% C 2p"], [20.4, 51.6, 2, "55% C 2p, 41% F 2p"], [20.4, 71.2, 2, "65% F 2p, 22% C 2p"], [21.5, 80.0, 4, "70% F 2p"], [23.7, 70.6, 4, "36% F 2p, 26% C 2s"], [29.5, 50.6, 2, "44% C 2p, 41% C 2s"], [38.4, 105.9, 4, "82% F 2s"], [40.1, 96.9, 8, "74% F 2s"], [284.6, 435.6, 8, "99% C 1s", "DFT's"], [675.4, 1012.8, 12, "100% F 1s", "DFT's"]], "BEB_cross_section_Å²": {"12 eV": 0.016, "15 eV": 0.31, "20 eV": 1.65, "30 eV": 5.45, "50 eV": 9.92, "70 eV": 11.9, "100 eV": 12.8, "200 eV": 11.7, "500 eV": 7.76, "1000 eV": 4.95}, "its_peak": {"eV": 112, "Å²": 12.8}, "BEB_rate_coefficient_for_Maxwellian_electrons_m³_per_s": {"kT = 2 eV": 5.2e-17, "kT = 3 eV": 6.7e-16, "kT = 5 eV": 6.8e-15, "kT = 10 eV": 5.2e-14}, "agreement": "Its first level, at 11.72 eV, is 2% above ωB97M-V's vertical ionisation energy. Its peak is 19% above that on Hartree–Fock's levels, and its rate at kT = 3 eV is 38% above theirs."}, "in_ωB97M-V": {"dipole_moment_D": 1.42, "mean_polarisability_Å³": 7.47}, "atoms_in_ωB97X-D3(BJ)_Å": "F 0.000 0.000 0.000; C -0.599 1.164 0.016; C -0.196 2.434 -0.041; F 0.962 3.035 -0.138; C -1.586 3.003 0.042; F -2.016 3.689 -1.033; F -1.871 3.735 1.136; C -2.061 1.507 0.107; F -2.833 1.113 -0.923; F -2.689 1.160 1.246", "run_times": ["ωB97X-D3(BJ) relaxations of a neutral species, with its vibrations, and its single points in four functionals and with spin–orbit coupling, and its ions at that structure, its Hartree–Fock orbitals and its dipole in small fields, in PySCF (10 atoms): 722 s on 8 vCPUs (AMD EPYC).", "ωB97X-D3(BJ) single points of a neutral and its cation, with the neutral's Hartree–Fock orbitals and G0W0 levels, in PySCF (10 atoms): 119 s on 8 vCPUs (AMD EPYC)."]}